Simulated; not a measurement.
{"property": "core-level binding energies and their shifts (XPS)", "surface": "fluorinated wurtzite ZnO(10-10), with 11.9 F per nm²", "species": "Hacac (acetylacetone (enol)), after a reaction on the surface. It is split into C5H7O2 (bonded to the surface's Zn) and H (bonded to the surface's O). Within the adsorbate 1 O–H bond opened.", "structure_from": "r²SCAN+rVV10 in our DFT code relaxed it, after a search with a learned potential. That search was for the whole adsorbate and met this product on the way, so other products may lie lower, and the barrier to it wasn't calculated. In that functional it lies at -1.50 eV from the clean slab and the free adsorbate.", "series": ["Core levels of the products of the adsorption of Hacac on fluorinated crystalline oxides, changing the oxide", "Core levels of the products of the adsorption of Hacac on wurtzite ZnO(10-10), changing how the surface is ended"], "slab": "The slab was cut from the bulk crystal, with 4 bilayers, of which the lowest 2 are held. Some of the top layer's O were each exchanged for two F, at places that were sought with the learned potential PET-MAD and ranked in r²SCAN+rVV10. That layer is an oxyfluoride, with about a quarter of the F below the surface. Its back has the same ending, which is held too. Here its cell has 32 F, 64 Zn, 50 O, 5 C and 8 H in all, on 1.34 nm², which makes 0.75 of the added species per nm². The clean face is metastable, as a rearranged form of a slab of 144 atoms lies about 1.6 eV lower in r²SCAN+rVV10.", "definition": "A binding energy is the energy that takes one electron out of that atom's core shell, with the other electrons relaxed and the nuclei held, as in the main line of an X-ray photoelectron spectrum (XPS). It counts from the clean face's vacuum level, with the substrate's own lines held where they are on the clean face, as spectra are aligned in practice. A measured spectrum counts from the sample's Fermi level, and so lies several eV lower, so it's the distances between the lines here, the substrate's included, that compare with one. A shift is this line less the other, so that a positive one is a higher binding energy. Its initial-state part is the change in the depth of the shell's Kohn–Sham level without a hole, and its final-state part is the rest, which is negative where the hole is better screened. Satellites, multiplets and vibrations are left out.", "method": "Plane-wave PAW DFT in VASP 6.6.1, in r²SCAN, HSE06 and PBEsol, all on that one structure, with a cutoff of 450 eV, real-space projectors, Gaussian smearing of 0.05 eV, the Γ point, and the Coulomb kernel cut off across the vacuum. The PAW files are F, Zn, O, C and H. Each energy is the difference of two self-consistent total energies, with and without the hole (ΔSCF). The hole is spherical and has no spin, and the rest of the core is frozen. The runs have no spin. The electron leaves the slab. Our own classical correction turns the thin slab, with a hole in every cell, into a thick solid with one hole. It treats the hole as a charge in a layered dielectric (after Komsa and Pasquarello, Phys. Rev. Lett. 110, 095505, 2013), whose permittivity is the slab's own answer to a field in r²SCAN. With a hole the bands' fillings are held, with few or no empty bands, so VASP's warnings of too few bands and of their order are expected. The energy is minimised until a step gains under 3 meV, or for at most 16 steps (twice, if those still gain over 30), in PBEsol from the ground state's orbitals, and then in each other functional from the last one's. That aims at the state which grows out of the ground state, though where the hole pulls an empty level down, electrons can drift into it. Charges are Bader's, from critic2, and count the hole's own. They're only a rough guide to a shift, since a hole makes its atom's basin swell, and the border between two atoms of one element moves easily. So a species' gain of Bader electrons overstates what the hole draws from the slab, most of all where its atom is bonded to the surface. A bond here is a distance within about 0.4 Å of the sum of two covalent radii.", "scale": "The calculation gives only differences, so each functional is made to match one measured line of each element, which no shift depends on: O 1s at 539.9 eV in H2O gas (as given by Ozaki et al., 2016); C 1s at 290.84 eV in CH4 gas (as given by Wang and Chong, 2025); Zn 2p3/2 at 1021.8 eV from the Fermi level in zinc (as given by the X-Ray Data Booklet), with HSE06 made to match r²SCAN on ZnMe2 gas instead. ", "known_errors": "Our lab check was on OH, water and small molecules on oxides, half of them on TiO₂. r²SCAN missed 14 measured shifts between two lines of one element in one sample by 0.30 eV on average, or 11% of their mean size (HSE06 by 0.31 eV and PBEsol by 0.29 eV), and by 1.1 at most, and had the right sign in 14 of the 14 of 0.2 eV or more. It missed 4 distances between lines of unlike elements by 0.34 eV on average, or 0.16% (HSE06 by 0.26 eV and PBEsol by 0.53 eV), and by 0.5 at most. That met our own marks. It had no case like this one, with such a species on this sort of substrate, so these values' errors may be larger. The scale of Zn is set in a metallic crystal, and carries over to other materials less well. On such scales r²SCAN's binding energies of gases were off from measurements by -0.1 to +0.1 eV for Sn, -1.2 to -0.3 eV for Ti, -1.1 to -0.3 eV for Cr, +0.3 to +0.4 eV for Fe and +0.2 to +0.9 eV for Co (at most 0.3%), and no other element was tested. A distance between such a line and another element's has that error too, and shifts between like compounds should be surer. On the molecules by which we chose the PAW files, r²SCAN's shifts differed on average from those of all-electron PySCF, whose whole core relaxes, by 0.03 eV for O (2%; 8 molecules; 0.05 eV in the final-state part alone), 0.05 eV for C (1%; 10 molecules; 0.03 eV in the final-state part alone) and 0.14 eV for Zn (6%; 3 molecules; 0.29 eV in the final-state part alone). In tests on a few insulators and semiconductors, a line moved by 0.03 eV on average and 0.16 at most with the holes twice as far apart, at the same coverage (21 holes, in PBEsol); by 0.03 eV on average and 0.10 at most with a thicker slab (9 holes, in PBEsol); by 0.01 eV on average and 0.08 at most with a finer k-mesh (15 holes, in PBEsol); by 0.03 eV on average and 0.13 at most with a cutoff of 600 eV and exact projectors (9 holes, in r²SCAN). Between our thin slabs of one compound, the distance of the substrate's own lines from each other varies by up to about 0.4 eV (0.7 in SrTiO₃). No shift of a surface species from a free molecule was checked against measurements, and such a one also has the error of the face's vacuum level. The lines are for this coverage, and include the field of the species in the other cells. In three PBEsol tests outside metals, a quarter of the coverage moved a line by 0.14 to 0.37 eV, or 14 to 27% of the species' change to the vacuum level. A line also depends on its structure: bonds 0.02 Å shorter moved one molecule's Hf 4f by 0.22 eV.", "substrate": {"about": "Its own lines are of a hole on one atom near the clean slab's middle, which is only 6 Å under its outermost atoms, moved by their initial-state shifts to the mean of that element's atoms there.", "binding_energy_eV": {"Zn 2p3/2": {"r²SCAN": 1027.9, "HSE06": 1028.14, "PBEsol": 1027.7}, "O 1s": {"r²SCAN": 537.17, "HSE06": 537.24, "PBEsol": 537.19}}, "standard_deviation_of_those_atoms'_levels_in_r²SCAN_eV": {"Zn": 0.08, "O": 0.09}, "electronic_permittivity_in_the_slab's_middle_in_r²SCAN": 4.3, "change_of_the_vacuum_level_from_the_clean_face's_in_r²SCAN_eV": -1.03}, "lines": [{"line": "O 1s", "atom": "O1", "which_is": "O in C5H7O2, bonded to C, and to 2 Zn of the surface", "atoms_like_it_with_itself": 1, "bond_lengths_ang": {"C": [1.29], "surface Zn": [2.08, 2.13]}, "height_over_the_clean_face's_outermost_heavy_atom_ang": -0.7, "binding_energy_eV": {"r²SCAN": 538.1, "HSE06": 538.15, "PBEsol": 538.03}, "shifts": [{"from": "the substrate's own line", "eV": {"r²SCAN": 0.93, "HSE06": 0.9, "PBEsol": 0.84}, "initial-state_part_in_r²SCAN_eV": 0.06, "final-state_part_in_r²SCAN_eV": 0.87}, {"from": "free Hacac's O bonded to C", "eV": {"r²SCAN": 0.89, "HSE06": 0.96, "PBEsol": 0.7}, "initial-state_part_in_r²SCAN_eV": 2.28, "final-state_part_in_r²SCAN_eV": -1.39}], "in_r²SCAN": {"bader_charge_without_and_with_the_hole_e": [-1.25, -0.76], "species'_gain_of_bader_electrons_with_the_hole": 0.22, "correction_for_the_hole's_images_already_included_eV": 2.77}}, {"line": "C 1s", "atom": "C2", "which_is": "C in C5H7O2, bonded to O and 2 C", "atoms_like_it_with_itself": 2, "bond_lengths_ang": {"O": [1.29], "C": [1.39, 1.49]}, "height_over_the_clean_face's_outermost_heavy_atom_ang": 1.1, "binding_energy_eV": {"r²SCAN": 293.1, "HSE06": 293.44, "PBEsol": 292.9}, "shifts": [{"from": "free Hacac's C bonded to O and 2 C (the mean of 2 such atoms, at 292.87 eV in r²SCAN)", "eV": {"r²SCAN": 0.23, "HSE06": 0.39, "PBEsol": 0.05}, "initial-state_part_in_r²SCAN_eV": 1.69, "final-state_part_in_r²SCAN_eV": -1.46}], "in_r²SCAN": {"bader_charge_without_and_with_the_hole_e": [0.71, -0.42], "species'_gain_of_bader_electrons_with_the_hole": 0.24, "range_of_the_like_atoms'_initial-state_shifts_from_this_one_eV": [0.0, 0.14], "correction_for_the_hole's_images_already_included_eV": 2.89}}, {"line": "O 1s", "atom": "O3", "which_is": "O in C5H7O2, bonded to C, and to Zn of the surface", "atoms_like_it_with_itself": 1, "bond_lengths_ang": {"C": [1.29], "surface Zn": [2.03]}, "hydrogen_bonds": ["accepted from O, 1.51 Å from the H"], "height_over_the_clean_face's_outermost_heavy_atom_ang": -0.1, "binding_energy_eV": {"r²SCAN": 537.99, "HSE06": 538.02, "PBEsol": 537.94}, "shifts": [{"from": "the substrate's own line", "eV": {"r²SCAN": 0.81, "HSE06": 0.78, "PBEsol": 0.75}, "initial-state_part_in_r²SCAN_eV": -0.19, "final-state_part_in_r²SCAN_eV": 1.0}, {"from": "free Hacac's O bonded to C", "eV": {"r²SCAN": 0.77, "HSE06": 0.83, "PBEsol": 0.61}, "initial-state_part_in_r²SCAN_eV": 2.03, "final-state_part_in_r²SCAN_eV": -1.26}], "in_r²SCAN": {"bader_charge_without_and_with_the_hole_e": [-1.25, -0.75], "species'_gain_of_bader_electrons_with_the_hole": 0.22, "correction_for_the_hole's_images_already_included_eV": 2.81}}, {"line": "C 1s", "atom": "C4", "which_is": "C in C5H7O2, bonded to 3 H and C", "atoms_like_it_with_itself": 2, "bond_lengths_ang": {"H": [1.09, 1.09, 1.09], "C": [1.49]}, "height_over_the_clean_face's_outermost_heavy_atom_ang": 1.1, "binding_energy_eV": {"r²SCAN": 290.92, "HSE06": 291.06, "PBEsol": 290.77}, "shifts": [{"from": "free Hacac's C bonded to 3 H and C (the mean of 2 such atoms, at 291.05 eV in r²SCAN, which lie from 290.88 to 291.21)", "eV": {"r²SCAN": -0.13, "HSE06": -0.03, "PBEsol": -0.27}, "initial-state_part_in_r²SCAN_eV": 1.07, "final-state_part_in_r²SCAN_eV": -1.2}], "in_r²SCAN": {"bader_charge_without_and_with_the_hole_e": [0.03, -1.12], "species'_gain_of_bader_electrons_with_the_hole": 0.13, "range_of_the_like_atoms'_initial-state_shifts_from_this_one_eV": [0.0, 0.09], "correction_for_the_hole's_images_already_included_eV": 2.93}}, {"line": "C 1s", "atom": "C5", "which_is": "C in C5H7O2, bonded to H and 2 C", "atoms_like_it_with_itself": 1, "bond_lengths_ang": {"H": [1.08], "C": [1.39, 1.4]}, "height_over_the_clean_face's_outermost_heavy_atom_ang": 1.4, "binding_energy_eV": {"r²SCAN": 290.44, "HSE06": 290.57, "PBEsol": 290.39}, "shifts": [{"from": "free Hacac's C bonded to H and 2 C", "eV": {"r²SCAN": 0.3, "HSE06": 0.41, "PBEsol": 0.15}, "initial-state_part_in_r²SCAN_eV": 1.54, "final-state_part_in_r²SCAN_eV": -1.24}], "in_r²SCAN": {"bader_charge_without_and_with_the_hole_e": [0.04, -1.27], "species'_gain_of_bader_electrons_with_the_hole": 0.18, "correction_for_the_hole's_images_already_included_eV": 2.92}}, {"line": "Zn 2p3/2", "atom": "Zn6", "which_is": "surface Zn bonded to 2 O and 2 F, and to O of the species", "atoms_like_it_with_itself": 1, "bond_lengths_ang": {"O": [1.96, 2.02], "F": [1.98, 2.0], "species O": [2.13]}, "height_over_the_clean_face's_outermost_heavy_atom_ang": -2.6, "binding_energy_eV": {"r²SCAN": 1028.57, "HSE06": 1028.83, "PBEsol": 1028.27}, "shifts": [{"from": "the substrate's own line", "eV": {"r²SCAN": 0.67, "HSE06": 0.69, "PBEsol": 0.57}, "initial-state_part_in_r²SCAN_eV": 0.13, "final-state_part_in_r²SCAN_eV": 0.54}], "in_r²SCAN": {"bader_charge_without_and_with_the_hole_e": [1.4, 2.01], "correction_for_the_hole's_images_already_included_eV": 2.54}}, {"line": "O 1s", "atom": "O7", "which_is": "surface O bonded to H and 3 Zn", "atoms_like_it_with_itself": 1, "bond_lengths_ang": {"H": [1.02], "Zn": [1.96, 1.97, 2.05]}, "hydrogen_bonds": ["donated to O, 1.51 Å from the H"], "height_over_the_clean_face's_outermost_heavy_atom_ang": -1.8, "binding_energy_eV": {"r²SCAN": 538.48, "HSE06": 538.56, "PBEsol": 538.39}, "shifts": [{"from": "the substrate's own line", "eV": {"r²SCAN": 1.31, "HSE06": 1.32, "PBEsol": 1.2}, "initial-state_part_in_r²SCAN_eV": 0.51, "final-state_part_in_r²SCAN_eV": 0.8}], "in_r²SCAN": {"bader_charge_without_and_with_the_hole_e": [-1.29, -0.85], "correction_for_the_hole's_images_already_included_eV": 2.59}}, {"line": "Zn 2p3/2", "atom": "Zn8", "which_is": "surface Zn bonded to O and 2 F, and to O of the species", "atoms_like_it_with_itself": 2, "bond_lengths_ang": {"O": [1.93], "F": [1.98, 2.01], "species O": [2.03]}, "height_over_the_clean_face's_outermost_heavy_atom_ang": -0.9, "binding_energy_eV": {"r²SCAN": 1027.88, "HSE06": 1028.08, "PBEsol": 1027.65}, "shifts": [{"from": "the substrate's own line", "eV": {"r²SCAN": -0.02, "HSE06": -0.06, "PBEsol": -0.05}, "initial-state_part_in_r²SCAN_eV": -0.67, "final-state_part_in_r²SCAN_eV": 0.65}], "in_r²SCAN": {"bader_charge_without_and_with_the_hole_e": [1.43, 2.02], "range_of_the_like_atoms'_initial-state_shifts_from_this_one_eV": [0.0, 0.1], "correction_for_the_hole's_images_already_included_eV": 2.66}}], "agreement_of_the_functionals": {"shifts_whose_sign_they_agree_on": 7, "shifts_whose_sign_they_disagree_on": 0, "other_shifts_within_0.1_eV_of_zero_in_one_or_more": 3, "their_mean_span": "0.18 eV, or 29% of the shifts' mean size"}, "clean_face's_top_atoms'_binding_energies_in_r²SCAN_eV": ["Zn bonded to 2 O and 2 F, 1.2 Å deep: 1028.17", "O bonded to 3 Zn, 1.8 Å deep: 536.53", "Zn bonded to 3 F and O, 1.4 Å deep: 1028.73", "Zn bonded to 3 O and F, 2.6 Å deep: 1027.94", "O bonded to 4 Zn, 2.6 Å deep: 536.99"], "structure": {"about": "In Å, with z along the outward normal. The atoms with lines are numbered, and the rest of the species and the slab's nearest atoms follow.", "cell_ang": [[12.903, 0.0, 0.0], [0.0, 10.392, 0.0], [0.0, 0.0, 26.0]], "atoms": ["O1 0.00 0.00 0.00", "C2 2.34 0.14 1.81", "O3 2.72 0.46 0.61", "C4 -1.37 -0.64 1.84", "C5 1.08 -0.38 2.09", "Zn6 0.87 -0.64 -1.83", "O7 2.55 -1.35 -1.10", "Zn8 2.81 2.33 -0.16", "C 3.35 0.34 2.89", "C -0.03 -0.35 1.24", "H 3.77 1.34 2.80", "H 4.18 -0.36 2.72", "H 2.94 0.18 3.88", "H 0.89 -0.68 3.11", "H -2.11 -0.86 1.07", "H -1.32 -1.48 2.53", "H -1.71 0.24 2.38", "H 2.55 -0.75 -0.28", "O 2.64 4.08 -0.97", "Zn 4.08 -0.45 -1.97", "F -0.75 -1.76 -1.66", "F 4.55 2.55 0.76", "F 0.83 1.33 -2.17", "F 0.87 2.53 0.32", "O 0.93 -1.16 -3.78", "Zn 2.74 -3.31 -0.55", "Zn -0.75 1.88 -0.48", "O 4.24 1.43 -1.78", "F -2.24 2.06 0.78", "F -2.11 -3.38 0.66", "O -3.88 -1.28 -1.01", "F 0.97 -3.49 0.18", "Zn -2.39 -0.54 -1.91", "Zn 5.75 1.95 -0.61", "O 4.19 6.61 -1.85", "F 4.26 -3.12 0.68", "O 4.13 -1.20 -3.76", "Zn 1.08 4.27 -1.93", "Zn -3.67 -3.12 -0.51", "O -2.24 1.38 -1.81", "Zn 4.09 4.66 -1.96"]}, "run_times": ["the ground state of a slab in VASP, in PBEsol and then r²SCAN and then HSE06, with its answer to a field (159 atoms): 4,054 s on 16 vCPUs (AMD EPYC).", "a core hole of a slab in VASP, in PBEsol and then r²SCAN and then HSE06, 8 runs (159 atoms): 2,713 to 3,900 s each on 16 vCPUs (AMD EPYC, Intel Xeon)."]}